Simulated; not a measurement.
{"formula": "C28H26N4O10S2", "space_group": "P-1", "property": "electric field gradients and quadrupole couplings", "method": {"name": "r²SCAN+rVV10", "program": "dft", "known_error": "In our tests on 74 crystals, 83 quadrupole couplings of various elements lay typically 10% from the measured ones, and within 25% four times in five, though small ones can be far off."}, "notes": ["The gradients are for atoms at rest. Vzz is the tensor's principal value of largest size. A coupling is the size of eQVzz/h, for the isotope's tabulated quadrupole moment Q (Stone, IAEA, INDC(NDS)-0833, 2021). A site's number counts its element's sites in the structure's order.", "Our tests had no ²H, and no ¹⁴N in a molecule. Where water or a CH₃, NH₃ or NH₄ group turns, a measured coupling is an average, and can be far smaller.", "The remaining notes are on the crystal's structure and ground state.", "In a crystal of molecules, the gap in r²SCAN+rVV10 was typically 35 to 45% narrower than by G₀W₀ in our tests."], "caution": "Some of these results are doubtful; see the notes after them.", "structure": {"cell": {"a": 5.484, "b": 7.868, "c": 15.741, "alpha": 81.38, "beta": 86.98, "gamma": 77.84}, "sites": [["C", "2i", 0.0018, 0.0201, 0.2684], ["C", "2i", 0.1253, 0.0698, 0.1939], ["C", "2i", 0.1551, 0.1672, 0.993], ["C", "2i", 0.1935, 0.6838, 0.8416], ["C", "2i", 0.1813, 0.2695, 0.065], ["C", "2i", 0.2255, 0.8754, 0.7095], ["C", "2i", 0.2568, 0.5607, 0.527], ["C", "2i", 0.3262, 0.7276, 0.7677], ["C", "2i", 0.3109, 0.3541, 0.6628], ["C", "2i", 0.3311, 0.1993, 0.9172], ["C", "2i", 0.3434, 0.9218, 0.6271], ["C", "2i", 0.3417, 0.6327, 0.4482], ["C", "2i", 0.3802, 0.0533, 0.4973], ["C", "2i", 0.4136, 0.4278, 0.5792], ["H", "2i", 0.0354, 0.799, 0.0308], ["H", "2i", 0.083, 0.9005, 0.3088], ["H", "2i", 0.0672, 0.6048, 0.5492], ["H", "2i", 0.0861, 0.5941, 0.219], ["H", "2i", 0.1226, 0.4106, 0.0478], ["H", "2i", 0.1961, 0.0264, 0.0162], ["H", "2i", 0.2607, 0.5671, 0.8869], ["H", "2i", 0.2171, 0.7348, 0.4085], ["H", "2i", 0.3044, 0.9964, 0.1744], ["H", "2i", 0.2905, 0.6199, 0.1471], ["H", "2i", 0.3742, 0.2435, 0.0851], ["H", "2i", 0.3972, 0.1993, 0.7723], ["H", "2i", 0.5053, 0.6418, 0.7574], ["O", "2i", 0.0884, 0.3952, 0.6814], ["O", "2i", 0.1785, 0.5429, 0.1714], ["O", "2i", 0.3123, 0.1194, 0.8542], ["O", "2i", 0.4809, 0.2969, 0.9219], ["O", "2i", 0.4763, 0.2449, 0.7127], ["N", "2i", 0.0307, 0.2178, 0.1413], ["N", "2i", 0.2271, 0.0402, 0.566], ["S", "2i", 0.3496, 0.1789, 0.3978]], "relaxed_in": "r²SCAN+rVV10", "starting_structure": "a measured one from the Crystallography Open Database"}, "values": {"sites": {"C1": {"Vzz_1e21_V_per_m2": 3.2, "asymmetry": 0.3}, "C2": {"Vzz_1e21_V_per_m2": -3.47, "asymmetry": 0.62}, "C3": {"Vzz_1e21_V_per_m2": 0.89, "asymmetry": 0.17}, "C4": {"Vzz_1e21_V_per_m2": -3.53, "asymmetry": 0.65}, "C5": {"Vzz_1e21_V_per_m2": 4.21, "asymmetry": 0.22}, "C6": {"Vzz_1e21_V_per_m2": 3.23, "asymmetry": 0.45}, "C7": {"Vzz_1e21_V_per_m2": 3.33, "asymmetry": 0.09}, "C8": {"Vzz_1e21_V_per_m2": 3.02, "asymmetry": 0.3}, "C9": {"Vzz_1e21_V_per_m2": 3.62, "asymmetry": 0.73}, "C10": {"Vzz_1e21_V_per_m2": 3.88, "asymmetry": 0.26}, "C11": {"Vzz_1e21_V_per_m2": -2.04, "asymmetry": 0.26}, "C12": {"Vzz_1e21_V_per_m2": 3.43, "asymmetry": 0.1}, "C13": {"Vzz_1e21_V_per_m2": -1.06, "asymmetry": 0.33}, "C14": {"Vzz_1e21_V_per_m2": 2.58, "asymmetry": 0.52}, "H1": {"Vzz_1e21_V_per_m2": 2.68, "asymmetry": 0.04, "isotope": "2H", "quadrupole_coupling_size_MHz": 0.185, "highest_NQR_line_MHz": 0.141}, "H2": {"Vzz_1e21_V_per_m2": 2.91, "asymmetry": 0.05, "isotope": "2H", "quadrupole_coupling_size_MHz": 0.201, "highest_NQR_line_MHz": 0.153}, "H3": {"Vzz_1e21_V_per_m2": 2.91, "asymmetry": 0.03, "isotope": "2H", "quadrupole_coupling_size_MHz": 0.201, "highest_NQR_line_MHz": 0.153}, "H4": {"Vzz_1e21_V_per_m2": 3.77, "asymmetry": 0.11, "isotope": "2H", "quadrupole_coupling_size_MHz": 0.261, "highest_NQR_line_MHz": 0.203}, "H5": {"Vzz_1e21_V_per_m2": 2.78, "asymmetry": 0.08, "isotope": "2H", "quadrupole_coupling_size_MHz": 0.192, "highest_NQR_line_MHz": 0.148}, "H6": {"Vzz_1e21_V_per_m2": 2.72, "asymmetry": 0.04, "isotope": "2H", "quadrupole_coupling_size_MHz": 0.188, "highest_NQR_line_MHz": 0.143}, "H7": {"Vzz_1e21_V_per_m2": 2.64, "asymmetry": 0.09, "isotope": "2H", "quadrupole_coupling_size_MHz": 0.182, "highest_NQR_line_MHz": 0.141}, "H8": {"Vzz_1e21_V_per_m2": 2.96, "asymmetry": 0.05, "isotope": "2H", "quadrupole_coupling_size_MHz": 0.205, "highest_NQR_line_MHz": 0.156}, "H9": {"Vzz_1e21_V_per_m2": 2.6, "asymmetry": 0.1, "isotope": "2H", "quadrupole_coupling_size_MHz": 0.179, "highest_NQR_line_MHz": 0.139}, "H10": {"Vzz_1e21_V_per_m2": 3.57, "asymmetry": 0.11, "isotope": "2H", "quadrupole_coupling_size_MHz": 0.246, "highest_NQR_line_MHz": 0.192}, "H11": {"Vzz_1e21_V_per_m2": 2.72, "asymmetry": 0.07, "isotope": "2H", "quadrupole_coupling_size_MHz": 0.188, "highest_NQR_line_MHz": 0.144}, "H12": {"Vzz_1e21_V_per_m2": 1.32, "asymmetry": 0.16, "isotope": "2H", "quadrupole_coupling_size_MHz": 0.091, "highest_NQR_line_MHz": 0.072}, "H13": {"Vzz_1e21_V_per_m2": 2.61, "asymmetry": 0.07, "isotope": "2H", "quadrupole_coupling_size_MHz": 0.181, "highest_NQR_line_MHz": 0.139}, "O1": {"Vzz_1e21_V_per_m2": -14.4, "asymmetry": 0.17, "isotope": "17O", "quadrupole_coupling_size_MHz": 8.93, "highest_NQR_line_MHz": 2.66}, "O2": {"Vzz_1e21_V_per_m2": -13.0, "asymmetry": 0.89, "isotope": "17O", "quadrupole_coupling_size_MHz": 8.04, "highest_NQR_line_MHz": 2.17}, "O3": {"Vzz_1e21_V_per_m2": -11.1, "asymmetry": 0.83, "isotope": "17O", "quadrupole_coupling_size_MHz": 6.87, "highest_NQR_line_MHz": 1.87}, "O4": {"Vzz_1e21_V_per_m2": -13.6, "asymmetry": 0.34, "isotope": "17O", "quadrupole_coupling_size_MHz": 8.4, "highest_NQR_line_MHz": 2.46}, "O5": {"Vzz_1e21_V_per_m2": 11.9, "asymmetry": 0.08, "isotope": "17O", "quadrupole_coupling_size_MHz": 7.38, "highest_NQR_line_MHz": 2.21}, "N1": {"Vzz_1e21_V_per_m2": -1.85, "asymmetry": 0.13, "Vzz_axis": "at 86° to its shortest bond (to C)", "isotope": "14N", "quadrupole_coupling_size_MHz": 0.915, "highest_NQR_line_MHz": 0.716}, "N2": {"Vzz_1e21_V_per_m2": -8.24, "asymmetry": 0.04, "Vzz_axis": "at 57° to its shortest bond (to C)", "isotope": "14N", "quadrupole_coupling_size_MHz": 4.07, "highest_NQR_line_MHz": 3.09}, "S": {"Vzz_1e21_V_per_m2": 16.0, "asymmetry": 0.7, "isotope": "33S", "quadrupole_coupling_size_MHz": 26.8, "highest_NQR_line_MHz": 14.4}}}, "ground_state": {"method": "r²SCAN+rVV10", "program": "dft", "energy_above_hull_meV_per_atom": 201, "magnetic_order": "none"}, "notes_on_the_results": {"notes": ["By Löwdin's projections, N1's p orbital along the axis of Vzz holds 1.35 electrons, and the two across it 1.21 each on average; N2's p orbital along the axis of Vzz holds 1.57 electrons, and the two across it 1.15 each on average. These counts move charge from anions to cations, so they compare only between sites with like neighbours, and to about 0.03 electron. In our tests such counts followed large changes of a gradient, but not always those of about 10%.", "Where the asymmetry is near 1, Vzz's sign and axis say little.", "The remaining notes are on the crystal's structure and ground state.", "Its volume ends 6% smaller than in the measured structure from which it began. The calculation leaves out thermal and zero-point expansion."]}, "run_times": {"this_property": ["r²SCAN+rVV10 single point with electric field gradients (70 atoms, 72 k-points): 44 s on 16 vCPUs (Intel Xeon).", "r²SCAN+rVV10 single point (70 atoms, 72 k-points): 91 s on 16 vCPUs (Intel Xeon).", "Together these used 36 vCPU-minutes."]}}